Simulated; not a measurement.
{"formula": "Pr2Cu2O5", "space_group": "Pbam", "property": "orbital make-up of the electronic states", "method": {"name": "r²SCAN+U (U = 3 eV on Cu), with Löwdin's projections of the states", "program": "our DFT code", "known_error": "In our tests on eleven compounds of Cr to Ni, VASP's U, which acts on other orbitals than our DFT code's, gave the d states 1 to 9 points more of the valence edge, in one made the lowest empty state another band's, and moved the d states' centre up by up to 0.4 eV and the anion's p down by up to 0.6 in the five where those were compared, while another choice of orbitals often changes a share by 10 to 60% of itself."}, "notes": ["Our DFT code projects the states on free atoms' orbitals, made orthogonal by Löwdin's method, and our own script averages over energy, so counts and shares are approximate.", "A shell's centre is the mean energy of the middle 80% of its filled states, over all its element's atoms, and its marks are the means around their 10% and 90% points. Its count includes its share of the bonds, so a formally empty shell has one too.", "What a shell has below the lowest energy that is counted, as in the 2s bands of N, O and F, is left out, so its count can be short.", "Energies are from the valence-band top, and states are counted down to −12 eV. A shell may have gaps between its marks, so its centre is a mean and needn't be a level. Weight in a distant band can pull a mark far out, and the centre too.", "The U lowers the filled states of the shell that it acts on and raises the empty ones, so these figures depend on its size.", "The shares of the highest filled and the lowest empty state are means over any states that are degenerate with them. Those within 0.3 eV can differ, since a flatter band nearby can outweigh that state.", "The rest of the states lies in shells that aren't named, such as most elements' outer s, or in no orbital, as between the atoms. Most metals' empty p shells aren't projected on, so their neighbours' counts and shares take in part of that weight.", "The d shell of Pr is wide enough to take in part of the neighbours' states, so its weight in the filled states can be too high.", "The remaining notes are on the crystal's structure and ground state.", "Pr is calculated as trivalent, with its 4f electrons held in the core, so their moment and levels are left out. Its PAW file is pslibrary's, regenerated with an added f projector that was set by agreement with VASP.", "Pr's filled 4f level can really lie above the anions' bands, and narrow the gap greatly.", "In our tests on ten oxides and oxychlorides of divalent Cu, the gap in r²SCAN with a U missed measured ones by 0.4 eV on average, and was from 1.0 too narrow to 0.4 too wide.", "r²SCAN+U can choose the wrong magnetic order, or give one to a crystal that really has none."], "caution": "The crystal's structure or ground state is in some doubt; see the notes after the results.", "structure": {"cell": {"a": 5.705, "b": 10.17, "c": 3.8}, "sites": [["Pr", "4g", 0.1527, 0.1487, 0], ["Cu", "4h", 0.1932, 0.4038, 0.5], ["O", "2b", 0, 0, 0.5], ["O", "4g", 0.2237, 0.4, 0], ["O", "4h", 0.0831, 0.706, 0.5]], "relaxed_in": "r²SCAN+U (U = 3 eV on Cu)", "starting_structure": "a calculated one from the Materials Project"}, "values": {"filled_shells": {"Pr 5d": {"electrons_per_atom": 1.2, "centre_eV": -3.14, "lower_mark_eV": -5.3, "upper_mark_eV": -1.5}, "Cu 3d": {"electrons_per_atom": 9.2, "centre_eV": -3.61, "lower_mark_eV": -5.5, "upper_mark_eV": -1.4}, "O 2p": {"electrons_per_atom": 5.0, "centre_eV": -2.7, "lower_mark_eV": -5.3, "upper_mark_eV": -0.9}}, "shares_within_0.3_eV_of_the_valence_band_top_percent": {"O 2p": 69, "Cu 3d": 25, "Pr 5d": 1, "the rest": 4}, "shares_within_0.3_eV_of_the_conduction_band_bottom_percent": {"Cu 3d": 61, "O 2p": 27, "Pr 5d": 2, "the rest": 10}, "shares_of_the_highest_filled_state_percent": {"O 2p": 70, "Cu 3d": 24, "Pr 5d": 1, "the rest": 4}, "shares_of_the_lowest_empty_state_percent": {"Cu 3d": 63, "O 2p": 22, "Pr 5d": 3, "the rest": 12}}, "ground_state": {"method": "r²SCAN+U", "program": "our DFT code", "energy_above_hull_meV_per_atom": 17, "magnetic_order_without_4f_moments": "antiferromagnetic"}, "notes_on_the_results": {"notes": ["The remaining notes are on the crystal's structure and ground state.", "The electrons with a U may settle in several states, and this is the lowest that a search found in this cell."]}, "run_times": {"this_property": ["Our DFT code, r²SCAN+U single point with density of states (36 atoms, 60 k-points, 480-point k-mesh for the density of states, spin-polarised): 8.9 min on 16 vCPUs (AMD EPYC)."]}}